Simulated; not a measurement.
{"formula": "BiGa2S4", "space_group": "P4/nnc", "property": "Seebeck coefficient against doping and temperature", "of": {"carriers": "holes"}, "method": {"name": "Boltzmann equation at a constant relaxation time, on HSE06's bands with spin–orbit coupling, as our own script fitted them to its levels and r²SCAN's", "program": "The DFT code and BoltzTraP2 26.3.1", "known_error": "In our only tests with gaps over 1 eV in r²SCAN, on three oxides and TiCoSb, whose gaps reach 2.2 eV, it fell short of all 14 measured coefficients, typically by a third. Our checks add no k-points between the lines that a note describes, so a value can occasionally be off by several times what they show, above all where many bands cross near an edge, as in a supercell."}, "notes": ["Each mass is that of one parabolic band with as many holes and the same conductivity or Seebeck coefficient.", "The values without an axis are for grains of all orientations side by side.", "While one sign of carrier conducts, the coefficient depends on how the relaxation time changes with energy, and not on its length. The second set of values has scattering in proportion to the density of states, which in doped crystals missed measurements by more, nearly always falling short, and sometimes had the wrong sign.", "The highest power factor is sought among the dopings of 10¹⁷ to 10²¹ per cm³ that give the coefficient the carriers' own sign, and leave the Fermi level within 0.5 eV of the gap.", "Doping only moves the Fermi level in the static crystal's bands, which is crude at 10²¹ per cm³. Phonon drag and polarons are left out, and whether the crystal can be so doped or so heated isn't calculated.", "The remaining notes are on the crystal's structure and ground state.", "Without spin–orbit coupling, the gap in r²SCAN of a compound of Pb, Bi or Po can be far wider than the real one, as it is in PbTe and Bi₂Te₃.", "With spin–orbit coupling a gap in r²SCAN is usually too narrow, so it needn't be nearer the real one than the gap without."], "values": {"net_doping_per_cm3": [1e+18, 1e+19, 1e+20, 1e+21], "seebeck_coefficient_microvolt_per_K": {"300 K": [644, 446, 252, 86], "600 K": [724, 525, 328, 140], "900 K": [764, 566, 368, 173]}, "seebeck_coefficient_with_scattering_by_density_of_states_microvolt_per_K": {"300 K": [595, 397, 205, 36], "600 K": [678, 480, 283, 101], "900 K": [734, 535, 338, 153]}, "seebeck_coefficient_by_axis_microvolt_per_K": {"a": {"300 K": [638, 440, 244, 63], "600 K": [703, 504, 306, 113], "900 K": [745, 546, 348, 155]}, "c": {"300 K": [709, 512, 333, 199], "600 K": [816, 618, 420, 212], "900 K": [819, 620, 421, 213]}}, "conductivity_over_relaxation_time_1e18_per_ohm_m_s": {"300 K": [0.013, 0.13, 1.3, 10], "600 K": [0.0095, 0.095, 0.93, 7.8], "900 K": [0.0073, 0.073, 0.72, 6.3]}, "conductivity_over_relaxation_time_by_axis_1e18_per_ohm_m_s": {"a": {"300 K": [0.018, 0.18, 1.7, 12], "600 K": [0.012, 0.12, 1.1, 8.6], "900 K": [0.0082, 0.081, 0.8, 6.5]}, "c": {"300 K": [0.0033, 0.033, 0.32, 5.1], "600 K": [0.0052, 0.052, 0.53, 6.3], "900 K": [0.0057, 0.057, 0.57, 6.0]}}, "fermi_level_below_the_valence_band_top_eV": {"300 K": [-0.13, -0.07, -0.01, 0.09], "600 K": [-0.33, -0.21, -0.09, 0.06], "900 K": [-0.54, -0.36, -0.18, 0.02]}, "conductivity_mass_in_electron_masses": {"300 K": [2.2, 2.2, 2.2, 2.8], "600 K": [3.0, 3.0, 3.0, 3.6], "900 K": [3.8, 3.8, 3.9, 4.4]}, "seebeck_mass_in_electron_masses": {"300 K": [3.2, 3.2, 3.2, 3.0], "600 K": [3.0, 3.0, 3.0, 2.8], "900 K": [2.7, 2.7, 2.7, 2.5]}, "highest_power_factor_over_relaxation_time_1e10_W_per_m_K2_s": {"300 K": 9.8, "600 K": 16, "900 K": 19}, "doping_at_that_power_factor_per_cm3": {"300 K": 3e+20, "600 K": 6e+20, "900 K": 8e+20}, "seebeck_coefficient_at_that_power_factor_microvolt_per_K": {"300 K": 159, "600 K": 182, "900 K": 189}, "gap_of_these_bands_eV": 2.4}, "structure": {"origin_choice": 2, "cell": {"a": 7.594, "c": 12.113}, "sites": [["Bi", "4e", 0.25, 0.25, 0.1201], ["Ga", "4c", 0.25, 0.75, 0.75], ["Ga", "4d", 0.25, 0.75, 0], ["S", "16k", 0.0891, 0.5903, 0.6252]], "relaxed_in": "r²SCAN", "starting_structure": "a calculated one from the Materials Project"}, "ground_state": {"method": "r²SCAN", "program": "dft", "energy_above_hull_meV_per_atom": 0, "magnetic_order": "none"}, "notes_on_the_results": {"notes": ["The bands are r²SCAN's, corrected by a fit to HSE06's own levels at 34 k-points. Near the edges the fit misses a point that is left out of it by about 4 meV, on average.", "The bands have a gap of 2.40 eV, against a gap of 2.05 eV in r²SCAN with spin–orbit coupling.", "The sums count the calculated bands' states within 1.2 eV of the band edges, with BoltzTraP2's limit on the Fermi function's argument (fd._FD_XMAX) set to 60. For the second set, our script finds the mean squared velocity at each energy in bins of 0.005 meV, on up to eight randomly shifted k-meshes.", "BoltzTraP2 interpolated the bands from 133 k-points that symmetry leaves distinct, and misses further points near the edges by about 1 meV. The crystal's lattice planes lie up to 12.1 Å apart, so each k-point near a band edge was put on a line of 12 across the zone, at right angles to those planes. As a check, the sums were repeated with lines of half as many, and with a Fourier series that is smoother from one line to the next, each time with other random shifts. That changes the given tables of Seebeck coefficients and conductivities by 3% or less, with a coefficient's size taken as at least 86 μV/K and at most 500."]}, "run_times": {"this_property": ["r²SCAN+SOC single point with band energies, 6 runs (28 atoms, 18 k-points): from 15 s (bands at 4 k-points) to 61 s (bands at 38 k-points) on 16 vCPUs (AMD EPYC), summing to 3.5 min.", "Gaussian-process model of a hybrid's correction to the bands, 3 runs: 1 to 2 s each on 4 vCPUs (AMD EPYC), summing to 5 s.", "HSE06+SOC single point with band energies, 5 runs (28 atoms, 8 k-points, bands at 6 k-points, light settings): 1.8 to 3.0 min each on 32 vCPUs (AMD EPYC), summing to 12 min.", "r²SCAN+SOC single point with band energies, 2 runs (28 atoms, 18 k-points): 1.8 min (bands at 37 k-points) and 3.1 min (bands at 36 k-points) on 16 vCPUs (Intel Xeon).", "BoltzTraP2, band interpolation and Boltzmann transport, 3 runs (28 atoms, 19 bands): from 10 s (85 irreducible k-points) to 15 s (133 irreducible k-points) on 4 vCPUs (AMD EPYC), summing to 35 s.", "Together these used 8.7 vCPU-hours."]}}